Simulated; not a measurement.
{"formula": "Ba2MgSe3", "space_group": "Pnma", "property": "infrared spectrum", "method": {"name": "r²SCAN+rVV10, from the harmonic vibrations at Γ and the Born charges, with the response to a field in r²SCAN", "program": "dft", "known_error": "In our tests of r²SCAN on 200 measured infrared and Raman lines of 41 crystals, half of the frequencies were within 1.6% and nine in ten within 7%, soft ones worst, but no intensity was compared with a measurement."}, "notes": ["By symmetry, the optical modes are 12Ag + 6B1g + 12B2g + 6B3g, seen in Raman spectra alone; 11B1u + 5B2u + 11B3u, seen in infrared spectra alone; and 6Au, seen in neither.", "Only a few kinds of bond are examined in naming a mode's motion, so it may also stretch others.", "The lines are at their harmonic, transverse frequencies. Stability away from Γ wasn't calculated. Intensities are areas, averaged over directions and for a mole of the formula as it's written. A relative one has the largest as 100, and is null where symmetry forbids the line. Brackets give the direction of the field that is absorbed. Only the main shares of the kinetic energy are given.", "The remaining notes are on the crystal's structure and ground state.", "The gap in r²SCAN+rVV10 is typically 20 to 30% too narrow, by our tests."], "values": {"infrared_active_lines": 27, "strongest_line_cm-1": 254, "its_intensity_km_per_mol": 247, "total_intensity_km_per_mol": 1320, "highest_polar_longitudinal_frequency_cm-1": 313, "lines": [{"frequency_cm-1": 33, "symmetry": "Ag", "relative_intensity": null, "raman_active": true, "kinetic_energy": "Ba 59%, Se 38%"}, {"frequency_cm-1": 38, "symmetry": "Au", "relative_intensity": null, "raman_active": false, "kinetic_energy": "Ba 59%, Se 38%"}, {"frequency_cm-1": 40, "symmetry": "B1g", "relative_intensity": null, "raman_active": true, "kinetic_energy": "Ba 53%, Se 44%"}, {"frequency_cm-1": 43, "symmetry": "B1u (∥ c)", "relative_intensity": 0, "raman_active": false, "kinetic_energy": "Ba 55%, Se 40%"}, {"frequency_cm-1": 57, "symmetry": "B2g", "relative_intensity": null, "raman_active": true, "kinetic_energy": "Ba 60%, Se 37%"}, {"frequency_cm-1": 58, "symmetry": "B3g", "relative_intensity": null, "raman_active": true, "kinetic_energy": "Ba 76%, Se 24%"}, {"frequency_cm-1": 58, "symmetry": "B3u (∥ a)", "relative_intensity": 0, "raman_active": false, "kinetic_energy": "Ba 68%, Se 31%"}, {"frequency_cm-1": 60, "symmetry": "B1g", "relative_intensity": null, "raman_active": true, "kinetic_energy": "Ba 78%, Se 22%"}, {"frequency_cm-1": 60, "symmetry": "B2u (∥ b)", "relative_intensity": 0, "raman_active": false, "kinetic_energy": "Ba 68%, Se 32%"}, {"frequency_cm-1": 64, "symmetry": "Ag", "relative_intensity": null, "raman_active": true, "kinetic_energy": "Ba 79%, Se 21%"}, {"frequency_cm-1": 65, "symmetry": "Ag", "relative_intensity": null, "raman_active": true, "kinetic_energy": "Ba 65%, Se 29%"}, {"frequency_cm-1": 70, "symmetry": "B2g", "relative_intensity": null, "raman_active": true, "kinetic_energy": "Ba 75%, Se 20%"}, {"frequency_cm-1": 72, "symmetry": "B2g", "relative_intensity": null, "raman_active": true, "kinetic_energy": "Ba 49%, Se 46%"}, {"frequency_cm-1": 73, "symmetry": "B3u (∥ a)", "relative_intensity": 0, "raman_active": false, "kinetic_energy": "Se 59%, Ba 37%"}, {"frequency_cm-1": 74, "symmetry": "B3u (∥ a)", "relative_intensity": 0, "raman_active": false, "kinetic_energy": "Ba 84%, Se 15%"}, {"frequency_cm-1": 81, "symmetry": "Ag", "relative_intensity": null, "raman_active": true, "kinetic_energy": "Se 58%, Ba 32%"}, {"frequency_cm-1": 82, "symmetry": "B3g", "relative_intensity": null, "raman_active": true, "kinetic_energy": "Ba 96%"}, {"frequency_cm-1": 82, "symmetry": "Au", "relative_intensity": null, "raman_active": false, "kinetic_energy": "Ba 93%"}, {"frequency_cm-1": 83, "symmetry": "B1u (∥ c)", "relative_intensity": 23, "raman_active": false, "kinetic_energy": "Se 83%, Ba 16%"}, {"frequency_cm-1": 92, "symmetry": "B2g", "relative_intensity": null, "raman_active": true, "kinetic_energy": "Se 73%, Ba 25%"}, {"frequency_cm-1": 93, "symmetry": "B3g", "relative_intensity": null, "raman_active": true, "kinetic_energy": "Se 81%, Mg 15%"}, {"frequency_cm-1": 93, "symmetry": "B1u (∥ c)", "relative_intensity": 1, "raman_active": false, "kinetic_energy": "Ba 64%, Se 34%"}, {"frequency_cm-1": 94, "symmetry": "Au", "relative_intensity": null, "raman_active": false, "kinetic_energy": "Se 69%, Ba 19%"}, {"frequency_cm-1": 98, "symmetry": "B3u (∥ a)", "relative_intensity": 0, "raman_active": false, "kinetic_energy": "Se 51%, Ba 47%"}, {"frequency_cm-1": 98, "symmetry": "Ag", "relative_intensity": null, "raman_active": true, "kinetic_energy": "Se 63%, Ba 33%"}, {"frequency_cm-1": 99, "symmetry": "B3u (∥ a)", "relative_intensity": 56, "raman_active": false, "kinetic_energy": "Se 58%, Ba 40%"}, {"frequency_cm-1": 100, "symmetry": "B2u (∥ b)", "relative_intensity": 12, "raman_active": false, "kinetic_energy": "Se 67%, Ba 19%"}, {"frequency_cm-1": 101, "symmetry": "B1u (∥ c)", "relative_intensity": 3, "raman_active": false, "kinetic_energy": "Ba 69%, Se 27%"}, {"frequency_cm-1": 101, "symmetry": "B1g", "relative_intensity": null, "raman_active": true, "kinetic_energy": "Se 74%, Mg 16%"}, {"frequency_cm-1": 103, "symmetry": "Ag", "relative_intensity": null, "raman_active": true, "kinetic_energy": "Ba 60%, Se 39%"}, {"frequency_cm-1": 105, "symmetry": "B1u (∥ c)", "relative_intensity": 1, "raman_active": false, "kinetic_energy": "Ba 80%, Se 16%"}, {"frequency_cm-1": 106, "symmetry": "B2g", "relative_intensity": null, "raman_active": true, "kinetic_energy": "Ba 67%, Se 29%"}, {"frequency_cm-1": 106, "symmetry": "B3u (∥ a)", "relative_intensity": 4, "raman_active": false, "kinetic_energy": "Se 82%"}, {"frequency_cm-1": 108, "symmetry": "B3g", "relative_intensity": null, "raman_active": true, "kinetic_energy": "Se 95%"}, {"frequency_cm-1": 109, "symmetry": "Au", "relative_intensity": null, "raman_active": false, "kinetic_energy": "Se 91%"}, {"frequency_cm-1": 110, "symmetry": "B2g", "relative_intensity": null, "raman_active": true, "kinetic_energy": "Ba 62%, Se 38%"}, {"frequency_cm-1": 112, "symmetry": "B2u (∥ b)", "relative_intensity": 0, "raman_active": false, "kinetic_energy": "Se 69%, Ba 31%"}, {"frequency_cm-1": 113, "symmetry": "B1g", "relative_intensity": null, "raman_active": true, "kinetic_energy": "Se 68%, Ba 32%"}, {"frequency_cm-1": 118, "symmetry": "Au", "relative_intensity": null, "raman_active": false, "kinetic_energy": "Se 76%, Ba 23%"}, {"frequency_cm-1": 121, "symmetry": "B2g", "relative_intensity": null, "raman_active": true, "kinetic_energy": "Se 73%"}, {"frequency_cm-1": 122, "symmetry": "B1u (∥ c)", "relative_intensity": 54, "raman_active": false, "kinetic_energy": "Se 54%, Ba 44%"}, {"frequency_cm-1": 122, "symmetry": "B2u (∥ b)", "relative_intensity": 79, "raman_active": false, "kinetic_energy": "Se 69%, Ba 31%"}, {"frequency_cm-1": 122, "symmetry": "Ag", "relative_intensity": null, "raman_active": true, "kinetic_energy": "Se 75%, Ba 20%"}, {"frequency_cm-1": 122, "symmetry": "B3g", "relative_intensity": null, "raman_active": true, "kinetic_energy": "Se 77%, Ba 21%"}, {"frequency_cm-1": 124, "symmetry": "B1g", "relative_intensity": null, "raman_active": true, "kinetic_energy": "Se 72%, Ba 27%"}, {"frequency_cm-1": 129, "symmetry": "Ag", "relative_intensity": null, "raman_active": true, "kinetic_energy": "Se 70%, Ba 30%"}, {"frequency_cm-1": 129, "symmetry": "B3u (∥ a)", "relative_intensity": 33, "raman_active": false, "kinetic_energy": "Se 71%, Ba 29%"}, {"frequency_cm-1": 130, "symmetry": "B1u (∥ c)", "relative_intensity": 3, "raman_active": false, "kinetic_energy": "Se 88%"}, {"frequency_cm-1": 133, "symmetry": "Ag", "relative_intensity": null, "raman_active": true, "kinetic_energy": "Se 82%, Ba 17%"}, {"frequency_cm-1": 135, "symmetry": "B2g", "relative_intensity": null, "raman_active": true, "kinetic_energy": "Se 70%, Ba 29%"}, {"frequency_cm-1": 142, "symmetry": "B2g", "relative_intensity": null, "raman_active": true, "kinetic_energy": "Se 92%"}, {"frequency_cm-1": 147, "symmetry": "B1u (∥ c)", "relative_intensity": 12, "raman_active": false, "kinetic_energy": "Se 92%"}, {"frequency_cm-1": 154, "symmetry": "B3u (∥ a)", "relative_intensity": 3, "raman_active": false, "kinetic_energy": "Se 84%, Ba 16%"}, {"frequency_cm-1": 162, "symmetry": "B1u (∥ c)", "relative_intensity": 0, "raman_active": false, "kinetic_energy": "Se 93%"}, {"frequency_cm-1": 163, "symmetry": "Ag", "relative_intensity": null, "raman_active": true, "kinetic_energy": "Se 97%"}, {"frequency_cm-1": 166, "symmetry": "B2g", "relative_intensity": null, "raman_active": true, "kinetic_energy": "Se 88%"}, {"frequency_cm-1": 171, "symmetry": "B3u (∥ a)", "relative_intensity": 2, "raman_active": false, "kinetic_energy": "Se 81%, Ba 18%"}, {"frequency_cm-1": 254, "symmetry": "Au", "relative_intensity": null, "raman_active": false, "kinetic_energy": "Mg 81%, Se 19%", "motion": "stretches Mg–Se"}, {"frequency_cm-1": 254, "symmetry": "B2u (∥ b)", "relative_intensity": 100, "raman_active": false, "kinetic_energy": "Mg 81%, Se 19%", "motion": "stretches Mg–Se"}, {"frequency_cm-1": 255, "symmetry": "B3g", "relative_intensity": null, "raman_active": true, "kinetic_energy": "Mg 79%, Se 20%", "motion": "stretches Mg–Se"}, {"frequency_cm-1": 255, "symmetry": "B1g", "relative_intensity": null, "raman_active": true, "kinetic_energy": "Mg 80%, Se 20%", "motion": "stretches Mg–Se"}, {"frequency_cm-1": 276, "symmetry": "Ag", "relative_intensity": null, "raman_active": true, "kinetic_energy": "Mg 85%", "motion": "stretches Mg–Se"}, {"frequency_cm-1": 277, "symmetry": "B3u (∥ a)", "relative_intensity": 0, "raman_active": false, "kinetic_energy": "Mg 86%", "motion": "stretches Mg–Se"}, {"frequency_cm-1": 277, "symmetry": "B1u (∥ c)", "relative_intensity": 69, "raman_active": false, "kinetic_energy": "Mg 83%, Se 16%", "motion": "stretches Mg–Se"}, {"frequency_cm-1": 294, "symmetry": "B2g", "relative_intensity": null, "raman_active": true, "kinetic_energy": "Mg 78%, Se 20%", "motion": "stretches Mg–Se"}, {"frequency_cm-1": 295, "symmetry": "B3u (∥ a)", "relative_intensity": 71, "raman_active": false, "kinetic_energy": "Mg 88%", "motion": "stretches Mg–Se"}, {"frequency_cm-1": 295, "symmetry": "B1u (∥ c)", "relative_intensity": 6, "raman_active": false, "kinetic_energy": "Mg 87%", "motion": "stretches Mg–Se"}, {"frequency_cm-1": 304, "symmetry": "Ag", "relative_intensity": null, "raman_active": true, "kinetic_energy": "Mg 85%", "motion": "stretches Mg–Se"}, {"frequency_cm-1": 306, "symmetry": "B2g", "relative_intensity": null, "raman_active": true, "kinetic_energy": "Mg 84%", "motion": "stretches Mg–Se"}]}, "structure": {"cell": {"a": 9.201, "b": 4.477, "c": 17.824}, "sites": [["Ba", "4c", 0.08, 0.25, 0.2137], ["Ba", "4c", 0.2363, 0.25, 0.9563], ["Mg", "4c", 0.1247, 0.25, 0.6319], ["Se", "4c", 0.0066, 0.25, 0.4018], ["Se", "4c", 0.1822, 0.25, 0.7728], ["Se", "4c", 0.3762, 0.25, 0.5723]], "relaxed_in": "r²SCAN+rVV10", "starting_structure": "a calculated one from the Alexandria database"}, "ground_state": {"method": "r²SCAN+rVV10", "program": "dft", "energy_above_hull_meV_per_atom": 0, "magnetic_order": "none"}, "notes_on_the_results": {"notes": ["The Born charges, as means over directions and each element's atoms, are 2.58 for Ba, 1.87 for Mg and −2.34 for Se."]}, "run_times": {"this_property": ["r²SCAN+rVV10 finite-difference Γ-point phonons with their ground state (24 atoms, 30 k-points): 3.4 min on 16 vCPUs (AMD EPYC).", "r²SCAN DFPT permittivity and Born charges with their ground state (24 atoms, 30 k-points, further k-points of its own for the field's response): 92 s on 16 vCPUs (Intel Xeon).", "Together these used 79 vCPU-minutes."]}}